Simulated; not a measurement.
{"formula": "Ba2AgZn3Bi4", "space_group": "P-4m2", "property": "relaxed structure and formation energy", "method": {"name": "r²SCAN+rVV10", "program": "dft"}, "notes": ["A learned potential took the relaxation's first steps, and DFT finished it. No distortion of lower symmetry was looked for, except any that an order of spins or orbitals brings, so the crystal may be unstable against one.", "The values with spin–orbit coupling rest on a further run, with no atom moved. All the others leave it out. In our tests on four compounds of Pb, formation energies lay 0.12 eV per atom below measured enthalpies on average without the coupling, and 0.03 below with it.", "The hull is built from a list of measured and predicted phases of these elements, in the same method. Most of those were relaxed by a learned potential and then loosely by DFT, which in a few left the potential's cell as it was.", "In our tests the cohesive energies of 22 transition metals missed by 0.4 eV per atom on average, and a compound carries its elements' errors in proportion.", "Without spin–orbit coupling, which lowers free atoms of Tl, Pb, Bi and Po, the cohesive energy is too high.", "The states at the Fermi level are averaged over about 0.1 eV.", "A label such as Zn1 counts that element's sites, in the structure's order.", "The formation energy is relative to bcc Ba, fcc Ag, hcp Zn and rhombohedral Bi.", "Our list of phases has no other structure of this formula, so none was compared."], "values": {"formation_energy_eV_per_atom": -0.457, "energy_above_hull_meV_per_atom": 54, "cohesive_energy_eV_per_atom": 2.74, "band_gap_eV": 0.0, "states_at_fermi_level_per_eV_per_atom": 0.3, "unenhanced_sommerfeld_coefficient_mJ_per_K2_per_mol_of_atoms": 0.71, "density_g_per_cm3": 8.3, "volume_Å3_per_atom": 28.29, "magnetic_order": "none", "formation_energy_with_spin_orbit_eV_per_atom": -0.435, "band_gap_with_spin_orbit_eV": 0.0, "states_at_fermi_level_with_spin_orbit_per_eV_per_atom": 0.32, "dimensions_of_bonding": 3, "is_polar": false, "nearest_neighbours_Å": {"Zn–Bi": 2.71, "Ag–Bi": 2.92, "Ba–Ag": 3.63}, "neighbours": {"Ba": "2 Ag at 3.63 Å, 7 Zn (2 at 3.63, 4 at 3.94 and 1 at 4.05 Å) and 9 Bi (4 at 3.79, 4 at 3.82 and 1 at 3.95 Å)", "Ag": "4 Bi at 2.92 Å, 4 Ba at 3.63 Å and 4 Zn at 3.63 Å", "Zn1": "4 Bi at 2.92 Å, 4 Ba at 3.63 Å and 4 Ag at 3.63 Å", "Zn2": "5 Bi (1 at 2.71 and 4 at 2.86 Å) and 5 Ba (4 at 3.94 and 1 at 4.05 Å)", "Bi1 and Bi2": "4 Zn at 2.86 Å, 4 Bi at 3.63 Å and 4 Ba at 3.79 Å", "Bi3": "3 Zn (1 at 2.71 and 2 at 2.92 Å), 2 Ag at 2.92 Å and 5 Ba (4 at 3.82 and 1 at 3.95 Å)"}, "lowest_mixture_of_other_formulas": [{"formula": "BaBi2", "space_group": "P2_1/m", "share_of_atoms": 0.558, "formation_energy_eV_per_atom": -0.817, "structure_is_by_analogy": true}, {"formula": "Ag6Zn7", "space_group": "R-3m", "share_of_atoms": 0.217, "formation_energy_eV_per_atom": -0.055, "structure_is_from": "Alexandria"}, {"formula": "BaZn13", "space_group": "Fm-3c", "share_of_atoms": 0.197, "formation_energy_eV_per_atom": -0.219, "structure_is_from": "the Materials Project"}, {"formula": "Bi", "share_of_atoms": 0.028}], "energy_above_that_mixture_meV_per_atom": 54}, "structure": {"cell": {"a": 5.139, "c": 10.712}, "sites": [["Ba", "2g", 0, 0.5, 0.2398], ["Ag", "1a", 0, 0, 0], ["Zn", "1b", 0.5, 0.5, 0], ["Zn", "2g", 0, 0.5, 0.6181], ["Bi", "1c", 0.5, 0.5, 0.5], ["Bi", "1d", 0, 0, 0.5], ["Bi", "2g", 0, 0.5, 0.8714]], "relaxed_in": "r²SCAN+rVV10", "before_relaxation": {"source": "a calculated one from the Alexandria database", "space_group": "P-4m2", "cell": {"a": 5.209, "c": 11.019}, "sites": [["Ba", "2g", 0, 0.5, 0.2408], ["Ag", "1a", 0, 0, 0], ["Zn", "1b", 0.5, 0.5, 0], ["Zn", "2g", 0, 0.5, 0.6214], ["Bi", "1c", 0.5, 0.5, 0.5], ["Bi", "1d", 0, 0, 0.5], ["Bi", "2g", 0, 0.5, 0.8716]]}}, "notes_on_the_results": {"notes": ["No lower state came from starting with parallel spins."], "on_the_method": {"known_error": "On compounds with a large volume per atom in our tests, it missed measured formation enthalpies by 0.06 eV per atom and volumes by 1.7% on average. Its competing phases and elements may have used any of our builds. Put on one zero, their energies agreed within 0.13 meV per atom in nine of ten, but about one magnetic run in fifty ended in another state."}}, "run_times": {"relaxation_and_ground_state": ["The learned potential PET-MAD, first guess at the structure, which DFT may not use (10 atoms): 12 s on 4 vCPUs (Intel Xeon).", "r²SCAN+rVV10 single point, 5 runs (10 atoms): from 12 s (128 k-points, light settings) to 28 s (294 k-points) on 4 vCPUs (AMD EPYC), summing to 93 s.", "r²SCAN+rVV10 relaxation (10 atoms, 128 k-points, 5 steps): 17 s on 16 vCPUs (AMD EPYC).", "r²SCAN+rVV10 single point with band energies (10 atoms, 192 k-points, bands at 102 k-points): 16 s on 16 vCPUs (AMD EPYC).", "r²SCAN+rVV10 single point with density of states (10 atoms, 64 k-points, 512-point k-mesh for the density of states): 12 s on 16 vCPUs (AMD EPYC).", "r²SCAN+rVV10+SOC single point with density of states (10 atoms, 64 k-points, 512-point k-mesh for the density of states): 34 s on 16 vCPUs (AMD EPYC).", "Together these used 28 vCPU-minutes."]}}